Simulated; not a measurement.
{"formula": "PrLuSe3", "space_group": "Cmcm", "property": "the band gap in LAK, TASK, mTASK or HLE17, semilocal stand-ins for a hybrid", "method": {"name": "a meta-GGA made for gaps, starting from the crystal as relaxed in r²SCAN+rVV10", "program": "VASP 6.6.1", "settings": {"functional": "TASK"}, "run_in": "TASK", "in_general": "Each meta-GGA is self-consistent on the ground state's structure and magnetic order, without spin–orbit coupling. In our tests against measured gaps, mean errors for s–p semiconductors and wide-gap insulators were: TASK +0.1 and −0.5 eV, mTASK +0.4 and +0.5, LAK −0.2 and −2.4, HLE17 −0.3 and −1.7, and r²SCAN −0.6 and −2.5. All were low for oxides with empty d shells, and TASK averaged −0.7 in oxides and fluorides. VASP gives the levels, and our own scripts find the band edges. Any check in GPAW calls Libxc through a wrapper of our own for LAK and HLE17, and makes some of its PAW files afresh.", "caveats": ["Our PAW files hold the 4f electrons of Pr in the core, as those of a trivalent ion, so its 4f moments and levels are left out unless a method treats that shell by name."]}, "structure": {"cell": {"a": 4.02, "b": 13.026, "c": 9.926}, "sites": [["Pr", "4c", 0, 0.2522, 0.25], ["Lu", "4a", 0, 0, 0], ["Se", "4c", 0, 0.9163, 0.25], ["Se", "8f", 0, 0.3573, 0.5613]], "relaxed_in": "r²SCAN+rVV10", "starting_structure": "a measured one from the Crystallography Open Database"}, "values": {"band_gap_in_TASK_in_eV": 1.34, "excess_of_the_least_direct_gap_over_the_band_gap_in_TASK_in_eV": 0.49}, "notes_on_the_results": {"notes": ["Band gap in TASK, by VASP, on the structure that r²SCAN+rVV10 gave: 1.34 eV, indirect, from Γ to the zone-boundary point k = (0, 1, 0). The least direct gap is 1.83 eV, at a point near k = (0, 0.67, 0). Here k is in the reciprocal axes of the conventional cell.", "Band gap in r²SCAN+rVV10 itself, by our DFT code in the ground state: 0.69 eV, indirect, from Γ to the zone-boundary point k = (0, 1, 0)."]}, "run_times": {"this_calculation": ["VASP, TASK ground state and band-edge search (10 atoms, 80 k-points): 2.5 min on 16 vCPUs (Intel Xeon)."]}}